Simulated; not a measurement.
{"formula": "Sr3Ga4O9", "space_group": "P-1", "property": "point defect", "of": {"defect": "Cl on O's site", "site": ["O", "2i", 0.3016, 0.6359, 0.9123]}, "method": {"name": "r²SCAN supercell at one k-point, searched from several starting structures in PBEsol, relaxed in VASP, given its energies by single points in our DFT code, corrected for its size, and set against HSE06's band edges, with VASP's changes of energy in a larger supercell of 256 atoms", "program": "VASP 6.6.1 for the supercells' structures, with our DFT code for their energies, our DFT code for the band edges and the permittivity, and pydefect 0.10.1 for the correction", "known_error": "Twenty donors' levels were 0.15 eV from measured ones on average, but the seven deeper than 0.1 eV were 0.4 off and the worst 1.4; formation energies were 0.5 eV off for Schottky and Frenkel pairs, nearly all in halides, and a like calculation of neutral oxygen vacancies was 0.8 eV off; those tests had no larger supercell. All those tests but the oxygen vacancies' had VASP's energies for the supercells, and not our DFT code's. The cells weren't relaxed again in our DFT code, which would usually change the energies only slightly."}, "notes": ["The remaining notes are on the crystal's structure and ground state.", "The gap in r²SCAN is typically 20 to 30% too narrow, by our tests."], "structure": {"cell": {"a": 6.752, "b": 8.037, "c": 9.721, "alpha": 85.1, "beta": 72.56, "gamma": 74.36}, "sites": [["Sr", "2i", 0.0587, 0.0521, 0.1889], ["Sr", "2i", 0.1855, 0.5684, 0.177], ["Sr", "2i", 0.3132, 0.2148, 0.4605], ["Ga", "2i", 0.2511, 0.7496, 0.4434], ["Ga", "2i", 0.3355, 0.5515, 0.7336], ["Ga", "2i", 0.3906, 0.1709, 0.8006], ["Ga", "2i", 0.4388, 0.8055, 0.919], ["O", "2i", 0.0195, 0.8168, 0.3761], ["O", "2i", 0.206, 0.3734, 0.7632], ["O", "2i", 0.2171, 0.7409, 0.6383], ["O", "2i", 0.2425, 0.0155, 0.8984], ["O", "2i", 0.292, 0.2423, 0.2027], ["O", "2i", 0.3016, 0.6359, 0.9123], ["O", "2i", 0.377, 0.5223, 0.371], ["O", "2i", 0.4104, 0.801, 0.1143], ["O", "2i", 0.4368, 0.8973, 0.3849]], "relaxed_in": "r²SCAN", "starting_structure": "a calculated one from the Materials Project"}, "values": {"host_band_gap_eV": 4.64, "stable_charges": [1, -1], "transition_levels": [{"charges": "+1/-1", "above_valence_band_eV": 3.65, "below_conduction_band_eV": 0.99}], "formation_energy_with_fermi_level_at_valence_band_top_eV": {"+1": -1.68, "-1": 5.62}, "formation_energy_with_fermi_level_in_mid_gap_eV": 0.64, "growth_for_these_energies": {"favours_the_defect": "most", "chemical_potentials_from_elements_at_0_K_eV": {"Cl": -3.1, "O": -3.63}, "in_equilibrium_with": ["elemental Ga", "solid SrGa₂O₄ from the Materials Project", "solid Sr₆Ga₇O₁₆Cl (structure by analogy)"]}}, "ground_state": {"method": "r²SCAN", "program": "our DFT code", "energy_above_hull_meV_per_atom": 0, "magnetic_order": "none"}, "notes_on_the_results": {"notes": ["Charges from +1 to −1 were calculated, in a supercell of 96 atoms whose images lie 11.8 Å apart. There, at one mean-value k-point, away from Γ, VASP relaxed 36 defect structures with PBEsol, and then, with r²SCAN, the best at each charge that the defect held. A relaxation stops, often at its first step in the second functional, once it is predicted to gain under 4 meV more in the first or 8 meV in the second, and that gain is counted. One that runs out of steps may have up to 50 meV left. The size correction (after Kumagai and Oba) uses a static permittivity of 8.3 to 10.1 by axis. Each of three sites of O had its own search through the charges. The numbers here are for the site O6, on which the defect costs least in r²SCAN, to within 0.05 eV, at a charge of −1. Of the nine sites that O has, only three were calculated.", "Aligned by the mean electrostatic potential, HSE06's valence-band top lies 0.77 eV below r²SCAN's, and its conduction-band bottom 0.33 eV above r²SCAN's, whose gap is 3.53 eV with the supercell's settings. Unless it is said below, a deep level stays put while those edges move, so its depth changes by that edge's shift.", "The formation energies and levels are from single points in our DFT code with r²SCAN, at the same k-point, on the structures that VASP relaxed: the perfect cell's and the defect's at charges of +1, 0 and −1, and also as the trapped electron distorts it. The elements' energies are our DFT code's too, as the chemical potentials are. The structures, the spins, the orbitals that decide which states count, the changes in the larger supercell and the relaxation that follows a capture are VASP's. So are r²SCAN's own gap and band edges above. Any other structure's energy is VASP's, plus the two codes' difference at the nearest of those charges.", "With r²SCAN, VASP also relaxed the states that are stable or nearly so in a larger supercell, of 256 atoms whose images lie 15.7 Å apart, and corrected them likewise. That changed their energies by +0.01 eV at +1, −0.02 eV at 0, +0.02 eV at 0 with the electron trapped and 0.00 eV at −1. The results include those changes, while the structures, the relaxation that follows a capture and any other state's energy are the first cell's. Counting from the valence-band top, the first cell alone gave (+1/−1) at 3.65 eV.", "The level (+1/−1) takes more than one electron at once (negative U), and there the charge 0 lies 0.46 eV higher with its electron self-trapped (and its self-interaction taken out).", "At a charge of +1, it has 2 Ga at 2.34 to 2.81 Å and 2 Sr at 2.79 to 3.19 Å, where O had 2 Ga at 1.85 Å and 2 Sr at 2.51 to 3.30 Å, and lies 0.4 Å off the site, and one Ga atom has moved 1.1 Å away from the defect's site. At a charge of −1, it has 2 Ga at 2.77 to 2.89 Å, 3 Sr at 2.80 to 2.88 Å and 5 O at 2.85 to 3.19 Å, where O had 2 Ga at 1.85 Å, 1 Sr at 2.51 Å and 1 O at 2.96 Å (of which 1 Ga is now 3.47 Å away), and lies 2.2 Å off the site.", "The following capture's numbers are only for information, and aren't settled, since one of its two states is never stable. At a charge of 0 the defect can capture a hole from the valence-band top, which frees 4.10 eV. The atoms then move, by 8.0 amu^½ Å in mass-weighted distance, and give 2.12 eV to phonons, so the emission peaks at 1.99 eV. Of that relaxation, 0.37 eV is the correction for the cell's size, mostly for the ions' polarisation beyond it. The motion and its forces are only those within the cell. By the forces that set off that motion, the phonons' mean energy is 39 meV, and so the Huang–Rhys factor is 54. That makes the band 0.67 eV wide at half its height in the cold, and 0.85 eV at 300 K. The two states' parabolas cross 0.47 eV up, which is the classical barrier to capture without light. Any error in HSE06's gap passes into these energies. This capture is at the level (+1/0), 4.10 eV above the valence-band top and 0.53 eV below the conduction-band bottom. That isn't among the levels above, since the state at a charge of 0 misses being stable by 0.46 eV where it comes nearest. In that state the electron traps itself. 42% of its orbital is on one Ga, with 34% in all on three O and 10% on one Cl nearby. The Ga's 3 bonds to O, of 1.78 to 1.86 Å, lengthen by 0.08 Å, and its bond to Cl, of 2.34 Å, lengthens by 0.84 Å. The Ga moves 0.28 Å relative to those neighbours.", "The levels on the other sites are only for information, and are from r²SCAN's energies in the first supercell, counted from HSE06's valence-band top. On O5 it costs 0.09 eV less in mid-gap, and has (+1/0) at 3.86 eV; (0/−1) unsettled at 4.55 eV. On O8 it costs 0.57 eV more in mid-gap, and has (+1/0) at 4.26 eV; (0/−1) at 4.28 eV.", "With the Fermi level at the valence-band top, the formation energy is 2.42 eV at a charge of 0. By these runs that charge is never stable.", "Cl₂ and O₂ are taken as no richer than at 1000 K and 1 bar, and all else is at 0 K. With the Fermi level less than 1.68 eV above the valence-band top its energy is below zero, so it would form until it had pushed the Fermi level back. The supercell's shape and volume were held, and the strain around this Cl reaches its images, so the formation energies may be too high or too low.", "At a charge of −1 it has moved so far that it is really an interstitial beside a vacancy. Only the nearest neighbours are listed, so longer bonds may be left out. An element's sites are numbered in the order in which the structure lists them. HSE06 often makes so wide a gap too narrow, by a few tenths of an eV or, in the widest, by over 2 eV, so levels may lie further from one edge or both than is given, and one just inside the true gap may be missed. The edges' error also passes into the formation energies of charged states, and of those with a shallow or localised carrier."]}, "run_times": {"this_property": ["Our DFT code, r²SCAN single point (32 atoms, 24 k-points): 13 s on 4 vCPUs (Intel Xeon 6975P-C).", "Our DFT code, HSE06 single point with band energies (32 atoms, 12 k-points, bands at 7 k-points): 5.2 min on 16 vCPUs (AMD EPYC).", "Our DFT code, r²SCAN single point with band energies (32 atoms, 60 k-points, bands at 4 k-points): 36 s on 4 vCPUs (AMD EPYC 9R45).", "Our DFT code, r²SCAN DFPT Γ-point phonons, permittivity and Born charges with their ground state (32 atoms, 24 k-points, further k-points of its own for the field's response): 2.4 min on 16 vCPUs (AMD EPYC).", "pydefect, finite-size charge corrections, 47 runs: 2 to 4 s each on 4 vCPUs, summing to 1.9 min.", "Our DFT code, r²SCAN single point, 5 runs (96 atoms, 1 k-point): from 40 s to 87 s (both of those: charged cell) on 4 vCPUs (Intel Xeon), summing to 5.1 min.", "Our DFT code, r²SCAN single point with band energies (32 atoms, 60 k-points, bands at 13 k-points): 1.9 min on 4 vCPUs (Intel Xeon).", "Its runs, timed or not, include those on the perfect crystal, and any on an element, but not those behind its hull of competing phases."]}}